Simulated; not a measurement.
{"formula": "Ti5NbGa3", "space_group": "P6_3/mcm", "property": "orbital make-up of the electronic states", "method": {"name": "r²SCAN, with Löwdin's projections of the states", "program": "our DFT code", "known_error": "In our tests on 61 crystals, our DFT code and VASP agreed within 0.05 eV on a centre and 1 point on a share nine times in ten, but another choice of orbitals often changes a share by 10 to 60% of itself, and typically moves a centre by 0.1 eV, or by 0.3 for an early metal's d and 0.7 for a metal's p."}, "notes": ["Our DFT code projects the states on free atoms' orbitals, made orthogonal by Löwdin's method, and our own script averages over energy, so counts and shares are approximate.", "A shell's centre is the mean energy of the middle 80% of its filled states, over all its element's atoms, and its marks are the means around their 10% and 90% points. Its count includes its share of the bonds, so a formally empty shell has one too.", "Energies are from the Fermi level, and states are counted down to −17 eV. A shell may have gaps between its marks, so its centre is a mean and needn't be a level. Weight in a distant band can pull a mark far out, and the centre too.", "Densities of states are of both spins, and are converged to about 5%, except beside narrow peaks and in dips. Those at the Fermi level are averaged over about 0.1 eV, so beside a steep edge they take in its tail.", "The rest of the states lies in shells that aren't named, such as most elements' outer s, or in no orbital, as between the atoms. Most metals' empty p shells aren't projected on, so their neighbours' counts and shares take in part of that weight.", "The remaining notes are on the crystal's structure and ground state.", "r²SCAN can give a metal moments that are too large, or that the real one lacks, and can choose the wrong order."], "caution": "The crystal's structure or ground state is in some doubt; see the notes after the results.", "values": {"filled_shells": {"Ti 3d": {"electrons_per_atom": 2.9, "centre_eV": -1.38, "lower_mark_eV": -3.9, "upper_mark_eV": -0.3}, "Nb 4d": {"electrons_per_atom": 4.3, "centre_eV": -1.84, "lower_mark_eV": -4.6, "upper_mark_eV": -0.5}, "Ga 4s": {"electrons_per_atom": 1.2, "centre_eV": -6.85, "lower_mark_eV": -8.1, "upper_mark_eV": -4.3}, "Ga 4p": {"electrons_per_atom": 2.6, "centre_eV": -2.43, "lower_mark_eV": -4.6, "upper_mark_eV": -1.0}}, "states_at_the_fermi_level_per_eV_per_atom": 0.48, "mean_states_per_eV_per_atom_in_ranges_from_the_fermi_level": {"−1.5 to 0 eV": 0.95, "−0.3 to 0 eV": 0.75, "0 to 0.3 eV": 0.57, "0 to 1.5 eV": 0.83}, "shares_at_the_fermi_level_percent": {"Ti 3d": 78, "Nb 4d": 8, "Ga 4p": 7, "Ga 4s": 1, "the rest": 6}, "states_at_the_fermi_level_per_eV_per_atom_of_its_element": {"Ti 3d": 0.68, "Nb 4d": 0.34, "Ga 4s": 0.012, "Ga 4p": 0.1}}, "structure": {"cell": {"a": 7.848, "c": 5.446}, "sites": [["Ti", "4d", "1/3", "2/3", 0], ["Ti", "6g", 0.3316, 0, 0.25], ["Nb", "2b", 0, 0, 0], ["Ga", "6g", 0.6643, 0, 0.25]], "relaxed_in": "r²SCAN", "starting_structure": "a calculated one from the Alexandria database"}, "ground_state": {"method": "r²SCAN", "program": "our DFT code", "energy_above_hull_meV_per_atom": 0, "magnetic_order": "ferromagnetic"}, "notes_on_the_results": {"notes": ["Within 1.5 eV of the Fermi level the density of states, per eV and atom and averaged over about 0.1 eV, is highest (1.32) at the lower end of that range. Within 1.5 eV of the Fermi level it is lowest (0.45) at +0.05 eV.", "The remaining notes are on the crystal's structure and ground state.", "In its magnetic order, a distortion shifts atoms by up to 0.03 Å, which is averaged out in the structure that is given."]}, "run_times": {"this_property": ["Our DFT code, r²SCAN single point with density of states (18 atoms, 252 k-points, 1,200-point k-mesh for the density of states, spin-polarised): 2.0 min on 16 vCPUs (AMD EPYC)."]}}